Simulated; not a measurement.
{"formula": "Sr2ZnTeO6", "space_group": "C2/m", "property": "Seebeck coefficient against doping and temperature", "of": {"carriers": "electrons"}, "method": {"name": "Boltzmann equation at a constant relaxation time, on HSE06's bands with spin–orbit coupling, as our own script fitted them to its levels and r²SCAN's", "program": "The DFT code and BoltzTraP2 26.3.1"}, "notes": ["BoltzTraP2 interpolated the bands from 432 k-points that symmetry leaves distinct, and misses further points near the edges by about 2 meV.", "Each mass is that of one parabolic band with as many electrons and the same conductivity or Seebeck coefficient.", "The values without an axis are for grains of all orientations side by side. In so low a symmetry the axes are the conductivity's principal ones, which are found anew at each doping and temperature.", "While one sign of carrier conducts, the coefficient depends on how the relaxation time changes with energy, and not on its length. The second set of values has scattering in proportion to the density of states, which in doped crystals missed measurements by more, nearly always falling short, and sometimes had the wrong sign.", "The highest power factor is sought among the dopings of 10¹⁷ to 10²¹ per cm³ that give the coefficient the carriers' own sign, and leave the Fermi level within 0.5 eV of the gap.", "Doping only moves the Fermi level in the static crystal's bands, which is crude at 10²¹ per cm³. Phonon drag and polarons are left out, and whether the crystal can be so doped or so heated isn't calculated.", "The remaining notes are on the crystal's structure and ground state.", "The gap of an oxide of Zn, Cd, In or tetravalent Sn in r²SCAN is often half the real one."], "caution": "Some of these results are doubtful; see the notes after them.", "values": {"net_doping_per_cm3": [1e+18, 1e+19, 1e+20, 1e+21], "seebeck_coefficient_microvolt_per_K": {"300 K": [-356, -171, -49, null], "600 K": [-447, -253, -93, null], "900 K": [-500, -305, -129, null]}, "seebeck_coefficient_with_scattering_by_density_of_states_microvolt_per_K": {"300 K": [-308, -131, -30, null], "600 K": [-398, -208, -62, null], "900 K": [-451, -257, -91, null]}, "seebeck_coefficient_by_axis_microvolt_per_K": {"best conducting": {"300 K": [-356, -171, -49, null], "600 K": [-446, -253, -93, null], "900 K": [-500, -304, -129, null]}, "second": {"300 K": [-356, -171, -49, null], "600 K": [-447, -253, -93, null], "900 K": [-500, -304, -129, null]}, "third": {"300 K": [-357, -171, -49, null], "600 K": [-447, -254, -93, null], "900 K": [-501, -305, -130, null]}}, "conductivity_over_relaxation_time_1e18_per_ohm_m_s": {"300 K": [0.081, 0.8, 7.6, null], "600 K": [0.079, 0.78, 7.5, null], "900 K": [0.077, 0.77, 7.4, null]}, "conductivity_over_relaxation_time_by_axis_1e18_per_ohm_m_s": {"best conducting": {"300 K": [0.088, 0.87, 8.2, null], "600 K": [0.085, 0.85, 8.1, null], "900 K": [0.083, 0.83, 8.0, null]}, "second": {"300 K": [0.078, 0.78, 7.4, null], "600 K": [0.076, 0.76, 7.3, null], "900 K": [0.075, 0.74, 7.2, null]}, "third": {"300 K": [0.076, 0.75, 7.2, null], "600 K": [0.074, 0.74, 7.1, null], "900 K": [0.072, 0.72, 7.0, null]}}, "fermi_level_above_the_conduction_band_bottom_eV": {"300 K": [-0.04, 0.04, 0.22, null], "600 K": [-0.14, -0.01, 0.21, null], "900 K": [-0.26, -0.07, 0.19, null]}, "conductivity_mass_in_electron_masses": {"300 K": [0.35, 0.35, 0.37, null], "600 K": [0.36, 0.36, 0.38, null], "900 K": [0.37, 0.37, 0.38, null]}, "seebeck_mass_in_electron_masses": {"300 K": [0.34, 0.35, 0.35, null], "600 K": [0.35, 0.35, 0.36, null], "900 K": [0.35, 0.35, 0.36, null]}, "highest_power_factor_over_relaxation_time_1e10_W_per_m_K2_s": {"300 K": 2.4, "600 K": 6.8, "900 K": 12}, "doping_at_that_power_factor_per_cm3": {"300 K": 2e+19, "600 K": 5e+19, "900 K": 9e+19}, "seebeck_coefficient_at_that_power_factor_microvolt_per_K": {"300 K": -129, "600 K": -131, "900 K": -134}, "gap_of_these_bands_eV": 3.47}, "structure": {"cell": {"a": 9.711, "b": 5.612, "c": 5.671, "beta": 125.55}, "sites": [["Sr", "4i", 0.2501, 0, 0.7473], ["Zn", "2a", 0, 0, 0], ["Te", "2d", 0, 0.5, 0.5], ["O", "4i", 0.2598, 0, 0.2032], ["O", "8j", 0.03, 0.2588, 0.292]], "relaxed_in": "r²SCAN", "starting_structure": "a calculated one from the Open Quantum Materials Database"}, "ground_state": {"method": "r²SCAN", "program": "dft", "energy_above_hull_meV_per_atom": 6, "magnetic_order": "none"}, "notes_on_the_results": {"notes": ["The bands are r²SCAN's, corrected by a fit to HSE06's own levels at 58 k-points. Near the edges the fit misses a point that is left out of it by about 3 meV, on average.", "The bands have a gap of 3.47 eV, against a gap of 2.42 eV in r²SCAN with spin–orbit coupling.", "Within 0.3 eV of their bottom, the conduction bands have minima at Γ (one valley).", "A null Seebeck coefficient at one doping is where the Fermi level would lie over 0.5 eV beyond the gap, which wasn't calculated."], "on_the_method": {"known_error": "In our only tests with gaps over 1 eV in r²SCAN, on three oxides and TiCoSb, whose gaps reach 2.2 eV, it fell short of all 14 measured coefficients, typically by a third."}}, "run_times": {"this_property": ["r²SCAN+SOC single point with band energies, 7 runs (10 atoms, 4×4×4 k-mesh): from 10 s (bands at 15 k-points) to 25 s (bands at 140 k-points) on 16 vCPUs (AMD EPYC), summing to 2.0 min.", "Gaussian-process model of a hybrid's correction to the bands, 3 runs: 2 to 4 s each on 4 vCPUs (Intel Xeon), summing to 9 s.", "HSE06+SOC single point with band energies, 2 runs (10 atoms, 3×3×3 k-mesh, light settings): 63 s (bands at 20 k-points) and 1.7 min (bands at 28 k-points) on 16 vCPUs (AMD EPYC).", "BoltzTraP2, band interpolation and Boltzmann transport (10 atoms, 11 bands, 432 irreducible k-points): 10 s on 4 vCPUs (Intel Xeon).", "BoltzTraP2, band interpolation and search for valleys (10 atoms, 11 bands, 432 irreducible k-points): 5 s on 4 vCPUs (Intel Xeon).", "Together these used 78 vCPU-minutes."]}}